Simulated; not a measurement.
{"formula": "AgRhTe4", "space_group": "P2/m", "property": "Bader charges", "method": {"name": "r²SCAN+rVV10, with Bader's analysis of the density", "program": "our DFT code", "known_error": "In our tests on over 100 crystals, our DFT code's and VASP's mean charges of an element differed by 0.01 e in the median, and by about 0.3 e at most, in perchlorates, where our DFT code's match a calculation with all the electrons."}, "notes": ["Sites are numbered by element in the order of the structure's list, and are given only where an element's atoms differ by 0.05 e or more.", "A Bader charge is not an oxidation state: in a salt it's usually smaller, and in an alloy it also counts how the atoms share the space.", "Our own script averages the atoms' charges, and gives any maximum of the density on a bond between two like atoms of a non-metal or metalloid to those atoms.", "Electrons between the atoms, as in an electride, count as an atom's unless the density has a maximum there.", "The values leave out spin–orbit coupling."], "structure": {"cell": {"a": 5.224, "b": 4.067, "c": 7.395, "beta": 88.71}, "sites": [["Ag", "1a", 0, 0, 0], ["Rh", "1f", 0, 0.5, 0.5], ["Te", "2m", 0.2811, 0, 0.6198], ["Te", "2n", 0.2387, 0.5, 0.1798]], "relaxed_in": "r²SCAN+rVV10", "starting_structure": "a calculated one from the Alexandria database"}, "values": {"mean_charges_e": {"Ag": 0.09, "Rh": -0.17, "Te": 0.02}, "charges_of_unlike_sites_e": {"Te1": 0.09, "Te2": -0.05}, "mean_basin_volumes_Å3": {"Ag": 20.4, "Rh": 17.9, "Te": 29.7}}, "ground_state": {"method": "r²SCAN+rVV10", "program": "our DFT code", "energy_above_hull_meV_per_atom": 29, "magnetic_order": "none"}, "run_times": {"this_property": ["Our DFT code, r²SCAN+rVV10 single point with Bader charges (6 atoms, 540 k-points): 10 s on 16 vCPUs (AMD EPYC)."]}}